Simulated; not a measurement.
{"formula": "Li4RhH4", "space_group": "I4/m", "property": "electron–phonon coupling and superconductivity", "method": {"name": "Harmonic phonons and their coupling to the electrons by linear response in r²SCAN, without spin–orbit coupling, and then the isotropic Eliashberg equations, with an assumed μ* of 0.13, the conventional value (arXiv:cond-mat/9604124), which we take at the phonons' root mean square energy", "program": "dft", "known_error": "In our tests on 39 superconductors it gave 0.3 to 5.5 times the measured transition temperature, and typically 1.3 times, on 20 its λ was typically 1.5 times the value inferred from experiment, and a few metals that hardly superconduct, or don't, got transitions of up to 12 K."}, "notes": ["The mesh of phonons stands for a supercell 12 Å wide. The electrons' smearing of 0.4 eV, with which the phonons were calculated, can hide a weak charge-density wave. For the sums over the Fermi surface, the phonons and their coupling were interpolated onto a much denser mesh.", "The anisotropic transition temperature is from equations that let the gap vary over the Fermi surface, and follow the density of states away from the Fermi level.", "A transition temperature of zero means that none was found down to 0.1 K."], "caution": "Some of these results are doubtful; see the notes after them.", "structure": {"cell": {"a": 6.25, "c": 4.074}, "sites": [["Li", "8h", 0.2202, 0.3853, 0], ["Rh", "2a", 0, 0, 0], ["H", "8h", 0.0651, 0.7358, 0]], "relaxed_in": "r²SCAN", "starting_structure": "a measured one from the Crystallography Open Database"}, "values": {"electron_phonon_coupling_lambda": 0.32, "lambda_by_the_element_that_moves": {"Li": 0.13, "Rh": 0.07, "H": 0.12}, "three_lowest_branches_share_of_lambda_percent": 22, "most_strongly_coupled_share_of_the_zone_that_gives_half_of_lambda_percent": 44, "superconducting_temperature_K": 0.0, "superconducting_temperature_at_other_mu_star_K": {"0.10": 0.34, "0.16": 0}, "superconducting_temperature_anisotropic_K": 0.14, "sommerfeld_coefficient_with_phonon_enhancement_mJ_per_K2_per_mol_of_formula_units": 3.5, "states_of_both_spins_at_fermi_level_per_eV_per_atom": 0.13, "plasma_energy_eV": 4.0, "root_mean_square_fermi_speed_1e6_m_per_s": 0.66, "coupling_weighted_logarithmic_mean_phonon_energy_meV": 43, "coupling_weighted_root_mean_square_phonon_energy_meV": 79, "lambda_times_mean_square_phonon_energy_meV2": 2000, "phonon_energy_below_which_half_of_lambda_lies_meV": 44, "highest_phonon_energy_meV": 200}, "ground_state": {"method": "r²SCAN", "program": "dft", "energy_above_hull_meV_per_atom": 0, "magnetic_order": "none"}, "notes_on_the_results": {"notes": ["With an eighth of the points on the mesh for the Fermi surface, λ comes out 2% higher. The full mesh's density of states is within 3% of the converged one. The phonons' own mesh wasn't refined. The phonons were calculated directly at none of the wavevectors that would double the primitive cell, so an instability there could be missed."]}, "run_times": {"this_property": ["r²SCAN single point, 2 runs (9 atoms): 6 s (108 k-points) and 11 s (1,215 k-points) on 4 vCPUs (Intel Xeon).", "r²SCAN relaxation (9 atoms, 500 k-points, 2 steps): 6 s on 4 vCPUs (Intel Xeon 6975P-C).", "r²SCAN DFPT electron–phonon coupling with its ground state, Boltzmann resistivity and Eliashberg equations (9 atoms, 9×9×9 k-mesh, 3×3×3 q-mesh, 20×20×20 fine k- and q-mesh): 12 min on 60 vCPUs (AMD EPYC).", "Together these used 12 vCPU-hours."]}}